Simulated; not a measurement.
{"formula": "HfNI", "space_group": "R-3m", "property": "electronic permittivity and Born charges", "method": {"name": "HSE06 perturbation theory, with the ions held, on the structure from r²SCAN+rVV10", "program": "dft", "known_error": "In our tests of HSE06 on 19 crystals without moments, the electronic permittivity was typically 2% from the measured one, and at worst 35% too low."}, "notes": ["The indices and the reflectance, at normal incidence, hold well below the gap and above the vibrations, and the polarisability is by Clausius and Mossotti's relation. A single permittivity is a mean over directions, and the single index and the reflectance follow from the mean electronic permittivity. The principal indices are listed lowest first, and the birefringence is their spread.", "Tensors have x along a and y in the plane of a and b, and a Born tensor is that of the atom at its site's listed position, with a row for each direction of the field.", "The structure's stability wasn't tested in HSE06.", "The values leave out spin–orbit coupling.", "The remaining notes are on the crystal's structure and ground state.", "A real form can lie above another if it is made at high pressure or temperature. DFT can also misrank two forms, as r²SCAN puts rutile above anatase, and hcp Co above bcc.", "The gap in r²SCAN+rVV10 is typically 20 to 30% too narrow, by our tests.", "With spin–orbit coupling a gap in r²SCAN+rVV10 is usually too narrow, so it needn't be nearer the real one than the gap without."], "caution": "Some of these results are doubtful; see the notes after them.", "values": {"electronic_permittivity": 6.06, "refractive_index": 2.46, "principal_refractive_indices": [2.331, 2.524, 2.524], "birefringence": 0.193, "reflectance_below_the_gap": 0.178, "electronic_polarisability_Å3_per_formula_unit": 9.26, "electronic_permittivity_tensor": [[6.37, 0, 0], [0, 6.37, 0], [0, 0, 5.43]], "born_charges_e": [{"site": "Hf", "mean": 4.2, "tensor": [[4.61, 0, 0], [0, 4.61, 0], [0, 0, 3.38]]}, {"site": "N", "mean": -3.21, "tensor": [[-3.62, 0, 0], [0, -3.62, 0], [0, 0, -2.39]]}, {"site": "I", "mean": -0.99}]}, "structure": {"cell": {"a": 3.688, "c": 31.475}, "sites": [["Hf", "6c", 0, 0, 0.2068], ["N", "6c", 0, 0, 0.1392], ["I", "6c", 0, 0, 0.3901]], "relaxed_in": "r²SCAN+rVV10", "starting_structure": "a calculated one from the Materials Project"}, "ground_state": {"method": "r²SCAN+rVV10", "program": "dft", "energy_above_hull_meV_per_atom": 40, "magnetic_order": "none"}, "notes_on_the_results": {"notes": ["Those differ slightly, which adds to the error of any difference between the runs, and can by itself fail a check.", "The field's k-mesh was a little too coarse. So HSE06's response is corrected by two thirds of the change that r²SCAN shows from that mesh to a converged one, since HSE06's electronic permittivity changed by about that share in our tests. Uncorrected, the mean electronic permittivity is 6.00.", "Where the gap without exact exchange is narrow or closed, as it is here, HSE06's electronic permittivity can be far off.", "The remaining notes are on the crystal's structure and ground state.", "The crystal lies 40 meV per atom above another structure of this formula, one built by analogy with a form of ZrNI, in space group Pmmn."]}, "run_times": {"this_property": ["HSE06 single point (6 atoms, 49 k-points): 9 s on 16 vCPUs (Intel Xeon).", "HSE06 DFPT permittivity and Born charges with their ground state (6 atoms, 49 k-points): 9.9 min on 16 vCPUs (Intel Xeon).", "r²SCAN DFPT permittivity and Born charges with their ground state (6 atoms, 49 k-points): 2.5 min on 4 vCPUs (Intel Xeon).", "r²SCAN DFPT permittivity and Born charges with their ground state (6 atoms, 128 k-points, further k-points of its own for the field's response): 54 s on 4 vCPUs (AMD EPYC).", "Together these used 2.9 vCPU-hours."]}}